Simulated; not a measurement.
{"formula": "ZnTiN2", "space_group": "Pna2_1", "property": "spin–orbit splittings at the band edges", "method": {"name": "r²SCAN with spin–orbit coupling", "program": "dft", "known_error": "In our tests on 11 semiconductors with no atom heavier than tellurium, r²SCAN's split-off energies were typically 5% under the measured ones (in Carrier and Wei, arXiv:cond-mat/0403409), while its gaps are usually too narrow, and its spin splittings have had only one test against measurement (Sakano et al., arXiv:1205.3005)."}, "notes": ["The bands, and so the gap, were made self-consistent with spin–orbit coupling, with no atom moved.", "Coordinates of k are in the reciprocal axes of the conventional cell.", "The remaining notes are on the crystal's structure and ground state.", "The gap in r²SCAN is typically 20 to 30% too narrow, by our tests."], "caution": "The crystal's structure or ground state is in some doubt; see the notes after the results.", "structure": {"cell": {"a": 5.653, "b": 6.525, "c": 5.189}, "sites": [["Zn", "4a", 0.0867, 0.124, 0], ["Ti", "4a", 0.0835, 0.6258, 0.0008], ["N", "4a", 0.0709, 0.6147, 0.6301], ["N", "4a", 0.0896, 0.1349, 0.6058]], "relaxed_in": "r²SCAN", "starting_structure": "a calculated one from the Materials Project"}, "values": {"r²SCAN_gap_without_the_coupling_eV": 2.69, "r²SCAN_gap_with_the_coupling_eV": 2.68, "valence_top_at": "near k = (0.15, 0.5, 0.44)", "conduction_bottom_at": "near k = (0.17, 0, 0)", "valence_spin_splitting_meV": 5, "conduction_spin_splitting_meV": 2}, "ground_state": {"method": "r²SCAN", "program": "dft", "energy_above_hull_meV_per_atom": 0, "magnetic_order": "none"}, "notes_on_the_results": {"notes": ["Without the coupling, neither edge is a threefold level that lies clear of the other bands, so no split-off energy is given.", "Spins at the valence edge: the band's two branches lie 4.9 meV apart. The edge lies 0.179 Å⁻¹ from the zone-boundary point k = (0, 0.5, 0.5), where time reversal makes them meet, and 17 meV higher than the band there. That is more than the splitting, so the edge has been moved by something else, and no linear coefficient describes it.", "Spins at the conduction edge: the band's two branches lie 1.9 meV apart. The edge lies 0.185 Å⁻¹ from Γ, where time reversal makes them meet, and 107 meV lower than the band there. That is more than the splitting, so the edge has been moved by something else, and no linear coefficient describes it. Close to Γ the band's branches part by 2αk, with α of 0.05 eV Å along [0 1 0] and next to nothing across it, which doesn't count as the edge's.", "The remaining notes are on the crystal's structure and ground state.", "Only estimates put some other structures of this formula higher, so one may still be lower. They rest partly on a stored DFT result in the DFT code's r²SCAN, and partly on a structure that a learned potential relaxed, and DFT didn't."]}, "run_times": {"this_property": ["r²SCAN+SOC single point with band energies (16 atoms, 48 k-points, with a search for the band edges over many further k-points): 41 s on 16 vCPUs (AMD EPYC)."]}}